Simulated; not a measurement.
{"formula": "Ti(PO4)F", "space_group": "C2/c", "property": "band gap", "method": {"name": "HSE06, without phonons or spin–orbit coupling, but for the values that name the coupling", "program": "dft"}, "notes": ["Coordinates of k are in the reciprocal axes of the conventional cell."], "values": {"band_gap_eV": 4.3, "gap_type": "indirect", "valence_top_at": "Γ", "conduction_bottom_at": "zone-boundary point k = (0.5, 0.5, −0.5)", "least_direct_gap_eV": 4.42, "least_direct_gap_at": "zone-boundary point k = (0.5, 0.5, −0.5)", "band_gap_with_spin_orbit_eV": 4.3}, "structure": {"cell": {"a": 7.334, "b": 7.123, "c": 7.317, "beta": 118.73}, "sites": [["Ti", "4c", 0.25, 0.25, 0], ["P", "4e", 0, 0.1286, 0.25], ["O", "8f", 0.1034, 0.2538, 0.1567], ["O", "8f", 0.1644, -0.0027, 0.9199], ["F", "4e", 0, 0.6685, 0.25]], "relaxed_in": "r²SCAN", "starting_structure": "a calculated one from the Materials Project"}, "ground_state": {"method": "r²SCAN", "program": "dft", "energy_above_hull_meV_per_atom": 0, "band_gap_eV": 3.02, "magnetic_order": "none"}, "notes_on_the_results": {"notes": ["Spin–orbit coupling doesn't change the gap in r²SCAN on this structure, and so is taken not to change HSE06's."], "on_the_method": {"known_error": "In our tests on 35 oxides of early transition metals to which it gave over 4 eV, HSE06's gap was always wider than the measured one, mostly an edge of absorption, by 1.0 eV on average."}}, "run_times": {"this_property": ["HSE06 single point with band energies (14 atoms, 45 k-points, bands at 6 k-points): 16 s on 16 vCPUs (AMD EPYC).", "r²SCAN+SOC single point with band energies (14 atoms, 60 k-points, with a search for the band edges over many further k-points): 10 s on 16 vCPUs (AMD EPYC).", "Together these used 6.9 vCPU-minutes.", "Of these, the runs added for a study of the band edges with spin–orbit coupling (methods run: r²SCAN+SOC) used 2.7 vCPU-minutes.", "A calculation may also rest on runs that weren't added for it."]}}